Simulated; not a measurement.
{"formula": "YS2Cl2", "space_group": "P-1", "property": "orbital make-up of the electronic states", "method": {"name": "r²SCAN+rVV10, with Löwdin's projections of the states", "program": "our DFT code", "known_error": "In our tests on 61 crystals, our DFT code and VASP agreed within 0.05 eV on a centre and 1 point on a share nine times in ten, but another choice of orbitals often changes a share by 10 to 60% of itself, and typically moves a centre by 0.1 eV, or by 0.3 for an early metal's d and 0.7 for a metal's p."}, "notes": ["Our DFT code projects the states on free atoms' orbitals, made orthogonal by Löwdin's method, and our own script averages over energy, so counts and shares are approximate.", "A shell's centre is the mean energy of the middle 80% of its filled states, over all its element's atoms, and its marks are the means around their 10% and 90% points. Its count includes its share of the bonds, so a formally empty shell has one too.", "Energies are from the valence-band top, and states are counted down to −17 eV. A shell may have gaps between its marks, so its centre is a mean and needn't be a level. Weight in a distant band can pull a mark far out, and the centre too.", "The shares of the highest filled and the lowest empty state are means over any states that are degenerate with them. Those within 0.3 eV can differ, since a flatter band nearby can outweigh that state.", "The rest of the states lies in shells that aren't named, such as most elements' outer s, or in no orbital, as between the atoms. Most metals' empty p shells aren't projected on, so their neighbours' counts and shares take in part of that weight.", "The d shell of Y is wide enough to take in part of the neighbours' states, so its weight in the filled states can be too high.", "The remaining notes are on the crystal's structure and ground state.", "The gap in r²SCAN+rVV10 is typically 20 to 30% too narrow, by our tests."], "values": {"filled_shells": {"Y 4d": {"electrons_per_atom": 1.7, "centre_eV": null, "lower_mark_eV": null, "upper_mark_eV": -0.7}, "S 3p": {"electrons_per_atom": 4.2, "centre_eV": null, "lower_mark_eV": null, "upper_mark_eV": -0.4}, "Cl 3p": {"electrons_per_atom": 5.4, "centre_eV": -2.54, "lower_mark_eV": -3.5, "upper_mark_eV": -1.6}}, "shares_within_0.3_eV_of_the_valence_band_top_percent": {"S 3p": 80, "Y 4d": 12, "Cl 3p": 7, "the rest": 1}, "shares_within_0.3_eV_of_the_conduction_band_bottom_percent": {"S 3p": 93, "Y 4d": 3, "Cl 3p": 1, "the rest": 2}, "shares_of_the_highest_filled_state_percent": {"S 3p": 80, "Y 4d": 12, "Cl 3p": 7, "the rest": 1}, "shares_of_the_lowest_empty_state_percent": {"S 3p": 93, "Y 4d": 4, "the rest": 3}}, "structure": {"cell": {"a": 6.908, "b": 7.456, "c": 7.515, "alpha": 121.34, "beta": 88.77, "gamma": 117}, "sites": [["Y", "2i", 0.1687, 0.3357, 0.497], ["S", "2i", 0.0592, 0.1826, 0.7806], ["S", "2i", 0.2201, 0.952, 0.4303], ["Cl", "2i", 0.1417, 0.7228, 0.7702], ["Cl", "2i", 0.41, 0.3772, 0.2303]], "relaxed_in": "r²SCAN+rVV10", "starting_structure": "a calculated one from the Open Quantum Materials Database"}, "ground_state": {"method": "r²SCAN+rVV10", "program": "our DFT code", "energy_above_hull_meV_per_atom": 70, "magnetic_order": "none"}, "notes_on_the_results": {"notes": ["Part of Y 4d lies far down, among the s bands, which pull its lower mark down to −14.2 eV, and can pull its centre too, which comes out at −4.18 eV, so neither is given as a value.", "Part of S 3p lies far down, among the s bands, which pull its lower mark down to −6.5 eV, and can pull its centre too, which comes out at −2.96 eV, so neither is given as a value."]}, "run_times": {"this_property": ["Our DFT code, r²SCAN+rVV10 single point with density of states (10 atoms, 80 k-points, 810-point k-mesh for the density of states): 50 s on 16 vCPUs (Intel Xeon)."]}}